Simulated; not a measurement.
{"formula": "ScMoO2", "space_group": "C2/c", "property": "orbital make-up of the electronic states", "method": {"name": "r²SCAN+U (U = 2.7 eV on Mo), with Löwdin's projections of the states", "program": "our DFT code", "known_error": "In our tests on eleven compounds of Cr to Ni, VASP's U, which acts on other orbitals than our DFT code's, gave the d states 1 to 9 points more of the valence edge, in one made the lowest empty state another band's, and moved the d states' centre up by up to 0.4 eV and the anion's p down by up to 0.6 in the five where those were compared, while another choice of orbitals often changes a share by 10 to 60% of itself."}, "notes": ["Our DFT code projects the states on free atoms' orbitals, made orthogonal by Löwdin's method, and our own script averages over energy, so counts and shares are approximate.", "A shell's centre is the mean energy of the middle 80% of its filled states, over all its element's atoms, and its marks are the means around their 10% and 90% points. Its count includes its share of the bonds, so a formally empty shell has one too.", "What a shell has below the lowest energy that is counted, as in the 2s bands of N, O and F, is left out, so its count can be short.", "Energies are from the valence-band top, and states are counted down to −12 eV. A shell may have gaps between its marks, so its centre is a mean and needn't be a level. Weight in a distant band can pull a mark far out, and the centre too.", "The U lowers the filled states of the shell that it acts on and raises the empty ones, so these figures depend on its size.", "The shares of the highest filled and the lowest empty state are means over any states that are degenerate with them. Those within 0.3 eV can differ, since a flatter band nearby can outweigh that state.", "The d shell of Sc is wide enough to take in part of the neighbours' states, so its weight in the filled states can be too high.", "The remaining notes are on the crystal's structure and ground state.", "In r²SCAN+U, our DFT code puts Mo₂O₃, of which our lists have no measured sample, 0.2 eV per Mo below a mixture of Mo and MoO₂, with the metal at its fitted energy. VASP, whose U acts on other orbitals, puts it 0.1 eV above. So the energy of a reaction in which trivalent Mo changes its valence is unsure by a few tenths of an eV per Mo, which can bear on the energy above the hull.", "A non-collinear magnetic order, of which none was calculated, may be lower.", "The gap in r²SCAN+U may be too narrow, but a U on Mo or W can also open a gap in a crystal that is really a metal.", "r²SCAN+U can choose the wrong magnetic order, or give one to a crystal that really has none."], "caution": "Some of these results are doubtful; see the notes after them.", "values": {"filled_shells": {"Sc 3d": {"electrons_per_atom": 1.2, "centre_eV": -4.43, "lower_mark_eV": -5.6, "upper_mark_eV": -2.2}, "Mo 4d": {"electrons_per_atom": 4.7, "centre_eV": -2.17, "lower_mark_eV": -4.7, "upper_mark_eV": -0.7}, "O 2p": {"electrons_per_atom": 5.0, "centre_eV": -4.06, "lower_mark_eV": -5.5, "upper_mark_eV": -2.3}}, "shares_within_0.3_eV_of_the_valence_band_top_percent": {"Mo 4d": 55, "O 2p": 5, "Sc 3d": 3, "the rest": 37}, "shares_within_0.3_eV_of_the_conduction_band_bottom_percent": {"Mo 4d": 38, "Sc 3d": 5, "O 2p": 5, "the rest": 52}, "shares_of_the_highest_filled_state_percent": {"Mo 4d": 58, "O 2p": 5, "Sc 3d": 2, "the rest": 35}, "shares_of_the_lowest_empty_state_percent": {"Mo 4d": 38, "Sc 3d": 6, "O 2p": 5, "the rest": 52}}, "structure": {"cell": {"a": 12.768, "b": 3.187, "c": 5.553, "beta": 98.29}, "sites": [["Sc", "4c", 0.25, 0.25, 0], ["Mo", "4e", 0, 0.2039, 0.25], ["O", "8f", 0.1681, 0.2461, 0.3057]], "relaxed_in": "r²SCAN+U (U = 2.7 eV on Mo)", "starting_structure": "a calculated one from the Alexandria database"}, "ground_state": {"method": "r²SCAN+U", "program": "our DFT code", "energy_above_hull_meV_per_atom": 277, "magnetic_order": "antiferromagnetic"}, "notes_on_the_results": {"notes": ["The rest of the states lies in shells that aren't named, such as most elements' outer s, or in no orbital, as between the atoms. At the conduction-band bottom it is so large that the named shells are a poor description. Most metals' empty p shells aren't projected on, so their neighbours' counts and shares take in part of that weight.", "The remaining notes are on the crystal's structure and ground state.", "The crystal's relaxation began in space group R-3m with 4 atoms in the primitive cell, and didn't keep that symmetry.", "The lowest calculated mixture of competing phases rests on the fitted energy of Mo, with which that metal's compounds are usually off by 0.1 eV for each of its atoms, and seldom by over 0.3. Alloys and other metal-rich compounds of Mo are left out in r²SCAN+U, and one of them might lower the mixture.", "The electrons with a U may settle in several states, and this is the lowest that a search found in this cell.", "A U works against bonds between atoms of Mo or W, and favours moments in their place: in our tests with r²SCAN, it removed the pairs of MoO₂'s measured structure, and took the real La₂Mo₂O₇ from 9 to 67 meV per atom above the hull. Here such atoms have moments and lie near enough to bond, so those moments, the structure and any gap may be false, and the crystal may seem more stable than it is."]}, "run_times": {"this_property": ["Our DFT code, r²SCAN+U single point with density of states (16 atoms, 150 k-points, 810-point k-mesh for the density of states, spin-polarised): 56 s on 16 vCPUs (AMD EPYC)."]}}